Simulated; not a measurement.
{"formula": "NaLi2AsS4", "space_group": "Pmn2_1", "property": "band gap", "method": {"name": "HSE06, without phonons or spin–orbit coupling, but for the values that name the coupling", "program": "dft", "known_error": "In our tests on 150 semiconductors to which it gave 1 to 4 eV, HSE06 missed the measured gap by 0.3 eV on average, and was up to about 1 eV too narrow in ionic ones."}, "notes": ["HSE06's band edges were sought on its k-mesh, at points where the ground state's bands lie at or near their edges, and where its own levels pointed to a narrower gap. So a place that symmetry doesn't fix is usually taken from those bands, and is only rough.", "Coordinates of k are in the reciprocal axes of the conventional cell."], "structure": {"cell": {"a": 8.852, "b": 6.31, "c": 6.243}, "sites": [["Na", "2a", 0, 0.1962, 0], ["Li", "4b", 0.2484, 0.3036, 0.4854], ["As", "2a", 0, 0.8098, 0.4693], ["S", "2a", 0, 0.1478, 0.5401], ["S", "2a", 0, 0.7601, 0.1236], ["S", "4b", 0.2027, 0.6684, 0.6006]], "relaxed_in": "r²SCAN", "starting_structure": "a calculated one from the Open Quantum Materials Database"}, "values": {"band_gap_eV": 3.36, "gap_type": "indirect", "valence_top_at": "zone-boundary point k = (0, 0.5, 0)", "conduction_bottom_at": "near k = (0, 0.5, 0.34)", "least_direct_gap_eV": 3.46, "least_direct_gap_at": "near k = (0, 0.5, 0.23)", "band_gap_with_spin_orbit_eV": 3.36}, "ground_state": {"method": "r²SCAN", "program": "dft", "energy_above_hull_meV_per_atom": 11, "band_gap_eV": 2.55, "magnetic_order": "none"}, "notes_on_the_results": {"notes": ["Spin–orbit coupling doesn't change the gap in r²SCAN on this structure, and so is taken not to change HSE06's.", "The remaining notes are on the crystal's structure and ground state.", "The crystal lies 11 meV per atom above another structure of this formula, one from Alexandria in space group I-42m."]}, "run_times": {"this_property": ["HSE06 single point with band energies (16 atoms, 36 k-points, bands at 9 k-points): 35 s on 16 vCPUs (Intel Xeon).", "r²SCAN+SOC single point with band energies (16 atoms, 36 k-points, with a search for the band edges over many further k-points): 62 s on 16 vCPUs (Intel Xeon).", "Together these used 26 vCPU-minutes.", "Of these, the runs added for a study of the band edges with spin–orbit coupling (methods run: r²SCAN+SOC) used 17 vCPU-minutes.", "A calculation may also rest on runs that weren't added for it."]}}